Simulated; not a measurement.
{"formula": "Lu4Zr3O12", "space_group": "P-1", "property": "Bader charges", "method": {"name": "r²SCAN, with Bader's analysis of the density", "program": "our DFT code", "known_error": "In our tests on over 100 crystals, our DFT code's and VASP's mean charges of an element differed by 0.01 e in the median, and by about 0.3 e at most, in perchlorates, where our DFT code's match a calculation with all the electrons."}, "notes": ["A Bader charge is not an oxidation state: in a salt it's usually smaller, and in an alloy it also counts how the atoms share the space.", "Our own script averages the atoms' charges, and gives any maximum of the density on a bond between two like atoms of a non-metal or metalloid to those atoms.", "The remaining notes are on the crystal's structure and ground state.", "The gap in r²SCAN is typically 20 to 30% too narrow, by our tests."], "values": {"mean_charges_e": {"Lu": 2.21, "Zr": 2.67, "O": -1.4}, "mean_basin_volumes_Å3": {"Lu": 11.7, "Zr": 10.3, "O": 13.6}}, "structure": {"cell": {"a": 6.292, "b": 6.35, "c": 12.623, "alpha": 99.37, "beta": 99.32, "gamma": 99.41}, "sites": [["Lu", "2i", 0.1103, 0.1357, 0.403], ["Lu", "2i", 0.1888, 0.3908, 0.6817], ["Lu", "2i", 0.2001, 0.389, 0.1814], ["Lu", "2i", 0.3588, 0.6901, 0.9466], ["Zr", "2i", 0.1087, 0.1436, 0.9059], ["Zr", "2i", 0.3545, 0.6778, 0.4462], ["Zr", "2i", 0.4931, 0.9944, 0.7481], ["O", "2i", 0.0695, 0.8297, 0.9623], ["O", "2i", 0.0717, 0.4174, 0.8415], ["O", "2i", 0.0868, 0.8198, 0.4624], ["O", "2i", 0.0883, 0.4303, 0.3417], ["O", "2i", 0.179, 0.058, 0.7141], ["O", "2i", 0.1817, 0.0413, 0.2044], ["O", "2i", 0.3154, 0.4108, 0.0318], ["O", "2i", 0.3257, 0.425, 0.5353], ["O", "2i", 0.4214, 0.6909, 0.2897], ["O", "2i", 0.4245, 0.6806, 0.7787], ["O", "2i", 0.4281, 0.0808, 0.9075], ["O", "2i", 0.4613, 0.1023, 0.4114]], "relaxed_in": "r²SCAN", "starting_structure": "a calculated one from the Materials Project"}, "ground_state": {"method": "r²SCAN", "program": "our DFT code", "energy_above_hull_meV_per_atom": 0, "magnetic_order": "none"}, "run_times": {"this_property": ["Our DFT code, r²SCAN single point with Bader charges (38 atoms, 100 k-points): 55 s on 16 vCPUs (AMD EPYC)."]}}